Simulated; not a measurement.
{"formula": "Sr2CuAu", "space_group": "P2_1/m", "property": "orbital make-up of the electronic states", "method": {"name": "r²SCAN, with Löwdin's projections of the states", "program": "our DFT code", "known_error": "In our tests on 61 crystals, our DFT code and VASP agreed within 0.05 eV on a centre and 1 point on a share nine times in ten, but another choice of orbitals often changes a share by 10 to 60% of itself, and typically moves a centre by 0.1 eV, or by 0.3 for an early metal's d and 0.7 for a metal's p."}, "notes": ["Our DFT code projects the states on free atoms' orbitals, made orthogonal by Löwdin's method, and our own script averages over energy, so counts and shares are approximate.", "A shell's centre is the mean energy of the middle 80% of its filled states, over all its element's atoms, and its marks are the means around their 10% and 90% points. Its count includes its share of the bonds, so a formally empty shell has one too.", "Energies are from the Fermi level, and states are counted down to −12 eV. A shell may have gaps between its marks, so its centre is a mean and needn't be a level. Weight in a distant band can pull a mark far out, and the centre too.", "Densities of states are of both spins, and are converged to about 5%, except beside narrow peaks and in dips. Those at the Fermi level are averaged over about 0.1 eV, so beside a steep edge they take in its tail.", "The rest of the states lies in shells that aren't named, such as most elements' outer s, or in no orbital, as between the atoms. Most metals' empty p shells aren't projected on, so their neighbours' counts and shares take in part of that weight.", "The empty d shell of Sr is projected on for the shares, and not for the counts.", "The d shell of Sr is wide enough to take in part of the neighbours' states, so its weight at the Fermi level can be too high.", "These states are calculated without spin–orbit coupling, which would split Au 5d."], "values": {"filled_shells": {"Cu 3d": {"electrons_per_atom": 9.9, "centre_eV": -2.75, "lower_mark_eV": -3.3, "upper_mark_eV": -2.4}, "Au 5d": {"electrons_per_atom": 9.8, "centre_eV": -4.89, "lower_mark_eV": -5.2, "upper_mark_eV": -4.2}}, "states_at_the_fermi_level_per_eV_per_atom": 0.57, "mean_states_per_eV_per_atom_in_ranges_from_the_fermi_level": {"−1.5 to 0 eV": 0.33, "−0.3 to 0 eV": 0.52, "0 to 0.3 eV": 0.54, "0 to 1.5 eV": 0.86}, "shares_at_the_fermi_level_percent": {"Sr 4d": 58, "Cu 3d": 3, "Au 5d": 2, "the rest": 37}, "states_at_the_fermi_level_per_eV_per_atom_of_its_element": {"Sr 4d": 0.67, "Cu 3d": 0.057, "Au 5d": 0.05}}, "structure": {"cell": {"a": 6.161, "b": 4.526, "c": 8.79, "beta": 109.68}, "sites": [["Sr", "2e", 0.2097, 0.25, 0.4295], ["Sr", "2e", 0.7117, 0.25, 0.9299], ["Cu", "2e", 0.6601, 0.25, 0.28], ["Au", "2e", 0.155, 0.25, 0.7812]], "relaxed_in": "r²SCAN", "starting_structure": "a calculated one from the Alexandria database"}, "ground_state": {"method": "r²SCAN", "program": "our DFT code", "energy_above_hull_meV_per_atom": 20, "magnetic_order": "none"}, "notes_on_the_results": {"notes": ["Within 1.5 eV of the Fermi level the density of states, per eV and atom and averaged over about 0.1 eV, is highest (1.31) at +1.45 eV. Within 1.5 eV of the Fermi level it is lowest (0.11) at −1.40 eV."]}, "run_times": {"this_property": ["Our DFT code, r²SCAN single point with density of states, 2 runs (8 atoms, 240 k-points, 1,440-point k-mesh for the density of states): 37 to 45 s each on 16 vCPUs (AMD EPYC).", "Of these, the runs added for the analysis of the shells (methods run: r²SCAN) used 12 vCPU-minutes.", "Of these, the runs added for the analysis of the Fermi level (methods run: r²SCAN) used 9.9 vCPU-minutes.", "A calculation may also rest on runs that weren't added for it."]}}